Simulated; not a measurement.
{"formula": "Ga2S3", "space_group": "Cc", "property": "lattice thermal conductivity", "of": {"temperature_K": 300}, "method": {"name": "the phonons' Boltzmann equation with three-phonon, four-phonon and isotope scattering, and wave-like tunnelling between branches, on forces from r²SCAN", "program": "The DFT code, phono3py 4.13 and FourPhonon 1.3, with our own scripts for the force constants", "known_error": "In our test of r²SCAN near 300 K on 44 crystals that are bonded in three dimensions, it lay typically 13% above single crystals' measured values and 50% above polycrystals', and one in ten was off by a factor of 2."}, "notes": ["The conductivity is a mean over directions, for the perfect lattice as it is at 0 K, whether or not that survives to this temperature.", "The force constants were fitted to the forces in 142 randomly displaced supercells, with Born charges found by perturbation theory with r²SCAN.", "The strongest bonds set the cubic forces' share, which says little of a loosely held atom.", "The carriers' medians are weighted by the heat that each mode carries, and that of the free path needn't be the product of the other two. These medians follow whichever modes still carry the heat, so more scattering can raise them.", "Branches are counted from the lowest at each wavevector.", "The phonons' mesh has 990 wavevectors, and a listed mode's share of the heat is that of all its equivalent wavevectors together. The modes nearest Γ also stand for the longer waves that the mesh misses, so their shares, and those of the lowest frequencies, depend on the mesh.", "Tunnelling between branches is in the conductivity, and is left out of the shares of the heat and of the medians.", "The grains' walls are taken to scatter every phonon. The values by axis within one grain include tunnelling.", "An element's sites are numbered in the order in which the structure lists them.", "Wavevectors q are in the reciprocal axes of the conventional cell. After ≡ comes the shortest equivalent one.", "The remaining notes are on the crystal's structure and ground state.", "A crystal with this formula and space group has been made, but this one began from another, predicted structure, and needn't have the same arrangement of atoms.", "The gap in r²SCAN is typically 20 to 30% too narrow, by our tests."], "values": {"conductivity_W_per_m_K": 8.6, "conductivity_by_axis_W_per_m_K": {"a": 9.5, "b": 7.4, "c": 9.6}, "principal_conductivities_W_per_m_K": [7.4, 8.0, 10], "isotopically_pure_conductivity_W_per_m_K": 8.7, "conductivity_in_100_nm_grains_W_per_m_K": 4.5, "conductivity_by_axis_within_one_100_nm_grain_W_per_m_K": {"a": 4.9, "b": 3.8, "c": 5.2}, "frequency_below_which_heat_is_carried_in_100_nm_grains_cm-1": {"50%": 60, "90%": 120}, "percent_of_heat_by_the_lowest_three_branches_in_100_nm_grains": 73, "lattice_thermal_diffusivity_mm2_per_s": 5.1, "isochoric_heat_capacity_MJ_per_m3_K": 1.68, "heat_carriers": {"median_free_path_nm": 88, "median_speed_km_per_s": 2.5, "median_lifetime_ps": 33, "percent_of_heat_capacity_that_carries_half_the_heat": 1.2}, "frequency_below_which_heat_is_carried_cm-1": {"50%": 48, "90%": 94}, "percent_of_heat_by_frequency_cm-1": {"0 to 20": 12, "20 to 40": 26, "40 to 60": 29, "60 to 80": 16, "80 to 100": 8, "100 to 120": 3, "120 to 140": 3, "over 140": 3}, "percent_of_heat_by_branch": {"1": 33, "2": 26, "3": 25, "4": 4, "5": 3, "6": 1, "7 to 30": 7}, "modes_that_carry_the_most_heat": [{"branch": 1, "at": "q = (0, 1/5, 1/11)", "equivalent_wavevectors": 4, "frequency_cm-1": 19, "speed_km_per_s": 3.0, "lifetime_ps": 150, "percent_of_heat": 1.9}, {"branch": 3, "at": "q = (1/9, 1/5, 0)", "equivalent_wavevectors": 4, "frequency_cm-1": 36, "speed_km_per_s": 4.2, "lifetime_ps": 70, "percent_of_heat": 1.8}, {"branch": 1, "at": "q = (1/9, 0, 0)", "equivalent_wavevectors": 2, "frequency_cm-1": 15, "speed_km_per_s": 2.5, "lifetime_ps": 300, "percent_of_heat": 1.6}, {"branch": 3, "at": "q = (0, 1/5, 0)", "equivalent_wavevectors": 2, "frequency_cm-1": 25, "speed_km_per_s": 4.0, "lifetime_ps": 110, "percent_of_heat": 1.6}, {"branch": 3, "at": "q = (1/9, 0, −1/11)", "equivalent_wavevectors": 2, "frequency_cm-1": 28, "speed_km_per_s": 4.2, "lifetime_ps": 100, "percent_of_heat": 1.4}, {"branch": 3, "at": "q = (0, 1/5, 1/11)", "equivalent_wavevectors": 4, "frequency_cm-1": 34, "speed_km_per_s": 4.5, "lifetime_ps": 50, "percent_of_heat": 1.4}, {"branch": 3, "at": "q = (1/9, 0, 0)", "equivalent_wavevectors": 2, "frequency_cm-1": 29, "speed_km_per_s": 4.5, "lifetime_ps": 75, "percent_of_heat": 1.3}, {"branch": 2, "at": "q = (1/9, 0, 0)", "equivalent_wavevectors": 2, "frequency_cm-1": 15, "speed_km_per_s": 2.6, "lifetime_ps": 220, "percent_of_heat": 1.3}], "heat_capacity_weighted_anharmonic_linewidth_percent_of_frequency": 0.92, "cubic_forces_at_classical_thermal_displacements_percent_of_harmonic": 17, "four_phonon_percent_of_heat_carrying_phonons_scattering": 8, "tunnelling_percent_of_conductivity": 1}, "structure": {"cell": {"a": 6.416, "b": 11.271, "c": 6.377, "beta": 108.69}, "sites": [["Ga", "4a", 0, 0.0841, 0], ["Ga", "4a", 0.0325, 0.2531, 0.5038], ["S", "4a", 0.1381, 0.413, 0.3655], ["S", "4a", 0.1489, 0.251, 0.8872], ["S", "4a", 0.1527, 0.0795, 0.3826]], "relaxed_in": "r²SCAN", "starting_structure": "a calculated one from the Materials Project"}, "ground_state": {"method": "r²SCAN", "program": "dft", "energy_above_hull_meV_per_atom": 0, "magnetic_order": "none"}, "notes_on_the_results": {"notes": ["The direction of the lowest principal value lies along b.", "The conductivity would be 11% higher without four-phonon scattering, and unchanged in the relaxation-time approximation.", "Our own correction for the longest sound waves, which phono3py's mesh samples poorly, gives 11% of the conductivity.", "By the fitted force constants, the lowest optical mode at Γ is 74 cm⁻¹, moving the atoms mostly along a, with 67% of its kinetic energy on Ga (35% on Ga1 and 32% on Ga2) and 33% on S (17% on S1); and the lowest mode of the waves that double the cell, at the zone-boundary point q = (1, 0, 0) ≡ (0, 1, 0), is 51 cm⁻¹, with 65% of its kinetic energy on Ga (43% on Ga2 and 22% on Ga1) and 35% on S (17% on S2 and 11% on S1). A mode can be low because its atoms are heavy, so these shares needn't show which atom is held most loosely.", "A separate calculation of its harmonic spectrum, by frozen waves, found no imaginary mode at its own wavevectors."]}, "run_times": {"this_property": ["Drawing of randomly displaced supercells: 1 s on 4 vCPUs (AMD EPYC).", "r²SCAN single point, 116 runs: from 6 s (40 atoms, 9 k-points) to 20 s (50 atoms, 12 k-points) on 16 vCPUs (AMD EPYC), summing to 19 min.", "r²SCAN single point, 30 runs (30 atoms): from 19 s (9 k-points) to 26 s (12 k-points) on 4 vCPUs (AMD EPYC), summing to 11 min.", "r²SCAN DFPT permittivity and Born charges with their ground state (10 atoms, 80 k-points, further k-points of its own for the field's response): 45 s on 16 vCPUs (AMD EPYC).", "phono3py and FourPhonon, phonon Boltzmann transport with three-phonon scattering and randomly sampled four-phonon processes, after a fit of force constants to given forces (10 atoms, 990 three-phonon q-points): 7.5 min on 16 vCPUs (AMD EPYC).", "Together these used 8.0 vCPU-hours."]}}